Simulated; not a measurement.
{"material": "P4/mmm TaRu(101) on Im-3m K(110)", "family": "joints between two conductors", "design": {"substrate": "K", "film": "TaRu", "fit": 1}, "method": "One abrupt interface between two stoichiometric slabs in vacuum, at 0 K, with the film strained to the substrate. Indices are on the axes of each space group's standard setting. Each crystal was relaxed beforehand in r²SCAN+rVV10 in VASP. The learned potential PET-MAD ranked its faces and endings, and with D3 chose the arrangement, and but for magnetic metals and some other magnets set the film's thinning and inner displacements and each slab's far face, which DFT holds as they are. r²SCAN+rVV10 in our DFT code (PAW, 480 eV, dipole correction) relaxed up to 6 Å on each side of the interface, and the same atoms of each slab alone, for up to three pairs of endings. The values are those of the pair with the highest work of separation less the cost of its two cuts, which is the potential's less what the bare slabs gain in DFT.", "check_against_measurements": {"summary": "The works were compared with published values for 30 pairs. The 6 pairs of solid elements, whose values rest on estimated surface energies, were 0.27 J/m² off (root mean square), but the 24 of a metal on a carbide, nitride or boride, mostly measured as liquid drops and then raised by 28% (the median by which the solid metals' calculated surface energies exceed their liquids' measured surface tensions), were 1.3 J/m² too high on average, and their differences hardly beat predicting none (1.15 against 1.26 J/m²). The work functions of 41 faces, nearly all of elements, were 0.31 eV off, and 0.11 eV too low on average. Works between other compounds, and the distance, are unchecked. About a fifth of the library was added after this comparison: most of its magnets, ordered alloys and semimetals, every crystal of over 24 atoms, and those with Pr, Nd or a noble gas.", "properties": {"work of separation": {"bar": "missed, with an error in a change of 1.18 J/m², against a bar of 0.45 and 1.44 for predicting no change", "least_change_taken_as_resolved": "1.45 J/m²"}, "contact potential": {"bar": "missed, with an error in a change of 0.41 eV, against a bar of 0.30 and 0.82 for predicting no change", "least_change_taken_as_resolved": "0.45 eV"}}}, "warnings": ["Nothing tests how far the two crystals would react in time, or whether this interface could be grown. Other faces, endings or oxygen contents can give very different values."], "substrate": {"formula": "K", "space_group": "Im-3m", "lattice_lengths_A": [5.304, 5.304, 5.304], "face": "(110)", "cells_in_the_ending": 1, "outer_planes_before_relaxing": "K, K at 3.8 Å", "bare_work_function_eV": 2.37}, "film": {"formula": "TaRu", "space_group": "P4/mmm", "lattice_lengths_A": [3.042, 3.042, 3.378], "face": "(101)", "cells_in_the_ending": 1, "outer_planes_before_relaxing": "TaRu, TaRu at 2.3 Å", "on_the_relaxed_bare_face": "each element's outermost atom lies at a depth of 0.0 Å for Ta and 0.3 Å for Ru", "note": "The lattice lengths are the unstrained crystal's, and the bare levels the strained film's.", "bare_work_function_eV": 4.58}, "fit": "3 cells of TaRu(101) on 2 of K(110), with [1-1-1] along [001], in 39.8 Å² and 44 atoms; the film is strained by +0.7% and −4.7% in the plane and +2.3% along its normal", "values": {"work_of_separation_J_per_m2": 1.15, "shortest_distance_across_A": 3.23, "contact_potential_eV": 2.21}, "standard_errors": {}, "definitions": {"work_of_separation_J_per_m2": "The energy to part the interface into two relaxed slabs, with the film still strained.", "shortest_distance_across_A": "The shortest distance between an atom of the substrate and one of the film.", "contact_potential_eV": "The film's work function less the substrate's, on the bare faces that join."}, "search": ["the learned potential PET-MAD, with D3's dispersion, relaxed 32 placings, and has a work of separation of 1.11 J/m² for this one", "TaRu ends, before relaxing and in one cell of its face, in TaRu, TaRu at 2.3 Å"], "other_endings": [], "bonding": "shortest distance across 3.23 Å (Ru–K, the film's atom first); contacts within 1.17 times their covalent radii and 0.7 Å of both atoms' shortest: Ru–K 7.5 per nm² at 3.23–3.61 Å, Ta–K 10.1 per nm² at 3.66–3.89 Å", "structure": {"cell_A": [[3.062, 4.331, 0.0], [-6.125, 4.331, 0.0], [0.0, 0.0, 40.32]], "symbols": "K K K K K K K K Ta Ru Ta Ru Ta Ru Ta Ru Ta Ru Ta Ru Ta Ru Ta Ru Ta Ru Ta Ru Ta Ru Ta Ru Ta Ru Ta Ru Ta Ru Ta Ru Ta Ru Ta Ru", "substrate_atoms": 8, "positions_from_the_learned_potential_A": [[-4.59, 6.49, 7.33], [3.06, 4.33, 11.07], [1.53, 2.18, 14.77], [-5.89, 4.23, 18.48], [0.0, 6.49, 7.33], [-1.53, 4.33, 11.07], [-3.06, 2.18, 14.77], [-1.32, 4.21, 18.51], [-0.27, 1.59, 32.99], [-2.82, 2.31, 32.73], [0.75, 5.2, 30.64], [-0.78, 3.03, 30.66], [-0.33, 1.57, 28.34], [-2.88, 2.29, 28.34], [0.66, 5.17, 26.07], [-0.87, 3.0, 26.05], [-0.36, 1.56, 23.74], [-2.92, 2.27, 23.78], [0.66, 5.17, 21.42], [-0.87, 3.0, 21.61], [-1.29, 4.48, 32.99], [-3.84, 5.2, 32.73], [-3.33, 3.75, 30.64], [-1.8, 5.92, 30.66], [-1.35, 4.45, 28.34], [-3.9, 5.18, 28.34], [-3.42, 3.72, 26.07], [-1.89, 5.89, 26.05], [-1.38, 4.44, 23.74], [-3.94, 5.16, 23.79], [-3.44, 3.71, 21.44], [-1.91, 5.89, 21.6], [-2.31, 7.36, 32.99], [1.27, 3.76, 32.73], [-4.35, 6.64, 30.64], [-5.88, 4.48, 30.66], [-2.37, 7.34, 28.34], [1.21, 3.73, 28.34], [-4.44, 6.61, 26.07], [-5.97, 4.44, 26.05], [-2.41, 7.32, 23.74], [1.16, 3.72, 23.79], [-4.46, 6.6, 21.39], [-5.98, 4.44, 21.64]], "relaxed_positions_A": [[-4.59, 6.49, 7.33], [3.06, 4.33, 11.07], [1.57, 2.15, 14.78], [-5.94, 4.23, 18.56], [0.0, 6.49, 7.33], [-1.53, 4.33, 11.07], [-3.03, 2.15, 14.78], [-1.36, 4.23, 18.59], [0.16, 1.73, 33.2], [-2.39, 2.45, 32.94], [1.18, 5.33, 30.84], [-0.35, 3.17, 30.86], [0.1, 1.71, 28.54], [-2.45, 2.43, 28.54], [0.66, 5.16, 26.29], [-0.89, 3.0, 26.05], [-0.41, 1.54, 23.87], [-2.96, 2.25, 23.88], [0.63, 5.15, 21.52], [-0.91, 2.98, 21.76], [-0.86, 4.61, 33.2], [-3.41, 5.34, 32.94], [-2.9, 3.89, 30.84], [-1.37, 6.06, 30.86], [-0.92, 4.59, 28.54], [-3.47, 5.31, 28.54], [-3.42, 3.72, 26.28], [-1.91, 5.88, 26.05], [-1.43, 4.42, 23.87], [-3.98, 5.14, 23.89], [-3.48, 3.7, 21.53], [-1.94, 5.86, 21.75], [-1.88, 7.5, 33.2], [1.69, 3.9, 32.94], [-3.92, 6.78, 30.84], [-5.45, 4.62, 30.86], [-1.94, 7.48, 28.54], [1.63, 3.87, 28.54], [-4.44, 6.61, 26.29], [-5.99, 4.44, 26.05], [-2.46, 7.31, 23.87], [1.12, 3.7, 23.89], [-4.49, 6.59, 21.5], [-6.02, 4.42, 21.79]], "largest_force_eV_per_A": 0.056}, "run_times": ["structure search with the learned potential PET-MAD and D3 (44 atoms): 90 s on 16 vCPUs (AMD EPYC).", "r²SCAN+rVV10 relaxation of a slab in our DFT code, 2 runs (36 to 44 atoms): 98 to 298 s each on 16 vCPUs (Intel Xeon).", "r²SCAN+rVV10 single point of a slab in our DFT code, 2 runs (36 to 44 atoms): 59 to 101 s each on 16 vCPUs (Intel Xeon).", "r²SCAN+rVV10 relaxation of a slab in our DFT code (8 atoms): 20 s on 16 vCPUs (AMD EPYC).", "r²SCAN+rVV10 single point of a slab in our DFT code (8 atoms): 49 s on 16 vCPUs (Intel Xeon)."]}